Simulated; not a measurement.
{"title": "Si(SiH₃)₄(g) + H* → Si(SiH₃)₃* + SiH₄(g), at a surface Si atom on H-covered Si(111)", "sort": "exchange with a surface group", "process": "epitaxy on Si from the vapour, or its doping, pretreatment or contamination", "equation": "Si(SiH₃)₄(g) + H* → Si(SiH₃)₃* + SiH₄(g)", "surface": "H-covered Si(111): unreconstructed. Each dangling bond bears H. The site is a surface Si atom. In the equation, * marks a group on the surface.", "molecules": ["neopentasilane"], "series": [{"series": "exchange with a surface group, as the reaction changes (crystal: Si; face: (111); cover of the other sites: H; at a surface Si atom)", "what_changes": "the reaction", "here": "Si(SiH₃)₄(g) + H* → Si(SiH₃)₃* + SiH₄(g)"}, {"series": "exchange with a surface group, as the face changes (reaction: Si(SiH₃)₄(g) + H* → Si(SiH₃)₃* + SiH₄(g); crystal: Si; cover of the other sites: H; at a surface Si atom)", "what_changes": "the face", "here": "(111)"}, {"series": "exchange with a surface group, as the crystal changes (reaction: Si(SiH₃)₄(g) + H* → Si(SiH₃)₃* + SiH₄(g); face: (111); cover of the other sites: H)", "what_changes": "the crystal", "here": "Si, at a surface Si atom"}], "method": {"slab": "The slab has 8 atomic layers, and was built at the bulk's r²SCAN+rVV10 lattice constants. Its lowest two layers are held, as is the underside's ending of H. The top's reconstruction and cover were chosen, and weren't tested against others. For this record DFT relaxed all but the 27 held atoms of the slab's 90 (Si₇₂H₁₈), in a periodic cell of 11.53 by 11.53 Å at 120° (1.15 nm²) that is 32.5 Å high.", "dft": "Plane-wave PAW DFT in our DFT code, with a cutoff of 510 eV (around which the plane waves fade out), a 2×2 mesh of k-points shifted from Γ by 0.5 and 0.5 of a step, Gaussian smearing of 0.02 eV and a dipole correction. Each gas is one molecule in a box, at the same cutoff. Structures were converged on r²SCAN+rVV10's own forces, to 0.03 eV/Å unless a doubt says otherwise, by our optimiser, in which a learned potential only chooses the next point. Each energy is then a single point with a search for lower electronic states, magnetic ones included. The values in HSE06-D3(BJ), rev-vdW-DF2 and RPBE are such single points on r²SCAN+rVV10's structures, and not those methods' own minima or saddles. RPBE has no dispersion term, so can put a state that dispersion binds, as it does a large adsorbed molecule, far too high.", "search": "Paths were searched with the potential PET-MAD (PET-MAD-S 1.6, learned from r²SCAN without spin), with D3(BJ) added. From 1 choice of reacting atoms it relaxed 100 poses with the bonds half made, tried to climb from 7 of them to saddles, and drove the bonds from 10 other starts, and found 4 paths, repeats included. 2 of the lowest paths were then tried in DFT. The record gives one that runs downhill from the gas if there is one, and otherwise the lowest, preferring those without side reactions. Each saddle has a negative curvature in DFT, and was followed down on both sides. A lower path, or another reaction altogether, may exist. Any barrier between the gas and the path's start wasn't searched for in DFT.", "clusters": "A value “on a cluster” is the slab's in HSE06-D3(BJ), plus the named method's less HSE06-D3(BJ)'s on H22Si9, which is cut from each structure around the reacting atoms, with H on its 9 cut bonds. A gas is its own cluster. Those runs are our DFT code's, all-electron and scalar-relativistic, with the functionals in x2c-TZVPPall with added diffuse functions, and with no counterpoise correction. CCSD(T) is on restricted Hartree–Fock orbitals, with a frozen core and frozen natural orbitals, in x2c-TZVPPall, and MP2 adds the step to x2c-QZVPPall with diffuse functions, without extrapolating. Whatever the cluster leaves out, such as most of a molecule's binding by dispersion, stays the hybrid's. As a test of the cut, the change from r²SCAN+rVV10 to HSE06-D3(BJ) in the barrier differs by 0.21 eV between cluster and slab, or 8% of that value.", "zero_point_terms": "They are harmonic, from the vibrations of 13 atoms at and around the reacting bonds, with all the others held. Each is for r²SCAN+rVV10's own states, and needn't suit a method whose value is between others. None is given for a value whose free molecule isn't wholly among those atoms.", "warnings": "The optimiser's points go through the program's interface for dynamics, which can warn of a trajectory's energy whenever the search jumps to an unrelated structure. A real change of electronic state at a given structure shows against its single point, and is then listed as a doubt."}, "known_errors": ["This sort of step hasn't been checked against measurements. Where 17 of our saddles' energies from the gas were set against experiments, mostly for small molecules on silicon and metals, r²SCAN+rVV10 was off by 0.38 eV on average (70% of their mean size), and too low in 16. On the same structures the error was 0.30 eV (55%) in rev-vdW-DF2, 0.28 eV (51%) in RPBE.", "In 94 random steps of this kind, a second search with two to four times the tries found a path more than 0.1 eV lower, or one with no barrier, in 6, where barriers averaged 1.0 eV. Six slower ones hadn't ended, and neither search can find a mechanism that wasn't among its routes.", "On our structures, mostly of non-metals, VASP's single points repeated 133 of r²SCAN+rVV10's barriers to 0.008 eV on average (1% of their mean size), and 159 reaction energies to 0.012 eV (1%). A finer k-mesh moved such values by under 0.01 eV on average (under 1%), and by 0.17 eV at most.", "Energies are electronic ones, extrapolated to no smearing, with no zero-point, thermal or entropy terms and no spin–orbit coupling. They hold for this slab and coverage, and the slab's size wasn't varied for this case."], "reacting_bonds": {"site_and_mechanism": "the two bonds swap partners", "bonds_to_form": ["Si91–Si5", "Si92–H89"], "bonds_to_break": ["Si91–Si92", "Si5–H89"]}, "outcome": "One saddle was found on the path.", "values": [{"quantity": "barrier", "definition": "The energy of the saddle less that of intermediate 1.", "eV": {"r²SCAN+rVV10": 2.77, "CCSD(T) on a cluster": 2.7, "HSE06-D3(BJ)": 2.52, "rev-vdW-DF2": 2.58, "RPBE": 3.4, "ωB97M-V on a cluster": 2.56}, "agreement": "The slab's 3 methods with dispersion span 0.25 eV, or 9% of r²SCAN+rVV10's value.", "zero_point_term_to_add_eV": {"r²SCAN+rVV10": -0.03}}, {"quantity": "saddle's energy from the gas", "definition": "The energy of the saddle less that of the reactants apart. It's negative where the saddle lies below the gas's level.", "eV": {"r²SCAN+rVV10": 2.44, "CCSD(T) on a cluster": 2.2, "HSE06-D3(BJ)": 1.98, "rev-vdW-DF2": 2.21, "RPBE": 3.68, "ωB97M-V on a cluster": 2.06}, "agreement": "The slab's 3 methods with dispersion agree on the sign, and span 0.46 eV, or 19% of r²SCAN+rVV10's value. RPBE, without dispersion, has the same sign as r²SCAN+rVV10."}, {"quantity": "reverse barrier", "definition": "The energy of the saddle less that of the path's end. In RPBE, another of the path's saddles or minima gives a larger value, which is the one given.", "eV": {"r²SCAN+rVV10": 2.89, "CCSD(T) on a cluster": 3.01, "HSE06-D3(BJ)": 2.84, "rev-vdW-DF2": 2.77, "RPBE": 3.02, "ωB97M-V on a cluster": 2.87}, "agreement": "The slab's 3 methods with dispersion span 0.12 eV, or 4% of r²SCAN+rVV10's value.", "zero_point_term_to_add_eV": {"r²SCAN+rVV10": -0.01}}, {"quantity": "largest rise", "definition": "Each method's own largest rise from one state to a later one, between the reactants and the products, among the states that it calculated. In r²SCAN+rVV10 it's from intermediate 1 to the saddle.", "eV": {"r²SCAN+rVV10": 2.77, "CCSD(T) on a cluster": 2.7, "HSE06-D3(BJ)": 2.52, "rev-vdW-DF2": 2.58, "RPBE": 3.68, "ωB97M-V on a cluster": 2.56}, "agreement": "The slab's 3 methods with dispersion span 0.25 eV, or 9% of r²SCAN+rVV10's value.", "zero_point_term_to_add_eV": {"r²SCAN+rVV10": -0.03}}, {"quantity": "adsorption energy", "definition": "The energy of intermediate 1 less that of the reactants apart. It's negative where the gas binds, before it reacts. Only places near the reacting sites were searched.", "eV": {"r²SCAN+rVV10": -0.33, "CCSD(T) on a cluster": -0.49, "HSE06-D3(BJ)": -0.54, "rev-vdW-DF2": -0.37, "RPBE": 0.28, "ωB97M-V on a cluster": -0.5}, "agreement": "The slab's 3 methods with dispersion agree on the sign, and span 0.21 eV, or 64% of r²SCAN+rVV10's value. RPBE, without dispersion, has the opposite sign to r²SCAN+rVV10."}, {"quantity": "reaction energy", "definition": "The energy of the products apart less that of the reactants apart. It's negative where the step releases energy. The surface after was relaxed from this path's end, and may not be in its lowest form.", "eV": {"r²SCAN+rVV10": -0.38, "CCSD(T) on a cluster": -0.66, "HSE06-D3(BJ)": -0.67, "rev-vdW-DF2": -0.44, "RPBE": 0.4, "ωB97M-V on a cluster": -0.64}, "agreement": "The slab's 3 methods with dispersion agree on the sign, and span 0.29 eV, or 76% of r²SCAN+rVV10's value. RPBE, without dispersion, has the opposite sign to r²SCAN+rVV10."}, {"quantity": "reaction energy before anything leaves", "definition": "The energy of the path's end less that of the reactants apart.", "eV": {"r²SCAN+rVV10": -0.46, "CCSD(T) on a cluster": -0.81, "HSE06-D3(BJ)": -0.86, "rev-vdW-DF2": -0.55, "RPBE": 0.68, "ωB97M-V on a cluster": -0.81}, "agreement": "The slab's 3 methods with dispersion agree on the sign, and span 0.40 eV, or 87% of r²SCAN+rVV10's value. RPBE, without dispersion, has the opposite sign to r²SCAN+rVV10."}, {"quantity": "desorption energy of what leaves", "definition": "The energy of the products apart less that of the path's end. It includes the surface's relaxation afterwards, and no barrier to it was searched for.", "eV": {"r²SCAN+rVV10": 0.08, "CCSD(T) on a cluster": 0.15, "HSE06-D3(BJ)": 0.19, "rev-vdW-DF2": 0.11, "RPBE": -0.28, "ωB97M-V on a cluster": 0.17}, "agreement": "The slab's 3 methods with dispersion agree on the sign, and span 0.11 eV. RPBE, without dispersion, has the opposite sign to r²SCAN+rVV10.", "zero_point_term_to_add_eV": {"r²SCAN+rVV10": -0.03}}], "rate_constants": {"about": "log₁₀ of rates in s⁻¹ over one saddle at one site, by harmonic transition-state theory. Each takes its method's energies, and r²SCAN+rVV10's quantum vibrations of the atoms that the zero-point terms cover, with those under 50 cm⁻¹ raised to that. The spread is that of the methods with dispersion. It isn't the whole error, since tunnelling, other paths, anharmonic motion and the other atoms' entropy are left out. None is given where a barrier is too low for the theory, or from a molecule that the method binds by under 3kT. They haven't been checked against measurements, and aren't rates of growth or etching.", "tables": [{"of": "From intermediate 1 over the saddle. The molecule can desorb instead, so this doesn't rank gases by how readily they react.", "rates": [{"celsius": 400, "log10_per_second": {"r²SCAN+rVV10": -7.9, "CCSD(T) on a cluster": -7.4, "HSE06-D3(BJ)": -6.1, "rev-vdW-DF2": -6.5, "RPBE": null, "ωB97M-V on a cluster": -6.4}, "spread_in_decades": 1.8}, {"celsius": 600, "log10_per_second": {"r²SCAN+rVV10": -3.2, "CCSD(T) on a cluster": -2.8, "HSE06-D3(BJ)": -1.8, "rev-vdW-DF2": -2.1, "RPBE": null, "ωB97M-V on a cluster": -2.0}, "spread_in_decades": 1.4}, {"celsius": 800, "log10_per_second": {"r²SCAN+rVV10": -0.2, "CCSD(T) on a cluster": 0.1, "HSE06-D3(BJ)": 1.0, "rev-vdW-DF2": 0.7, "RPBE": null, "ωB97M-V on a cluster": 0.8}, "spread_in_decades": 1.2}, {"celsius": 1000, "log10_per_second": {"r²SCAN+rVV10": null, "CCSD(T) on a cluster": 2.1, "HSE06-D3(BJ)": 2.8, "rev-vdW-DF2": 2.6, "RPBE": null, "ωB97M-V on a cluster": 2.7}}]}]}, "notes": ["Where two minima follow each other on the path, the saddle between them wasn't located. They can differ in conformation or in bonding."], "states": {"about": "All of these are r²SCAN+rVV10's, unless a key names another method. An atom's number is its place in the cell, and a bonded neighbour is any atom within about 1.3 times the sum of the covalent radii, which at a saddle can be a mere contact. Energies count from the surface before the step, with any arriving gas far away. An imaginary wavenumber is from DFT's curvature along a direction that the optimiser's model gave, so its size is a lower limit. Stiff vibrations are the harmonic ones above 1300 cm⁻¹, of the atoms around the reacting bonds alone. Bader's charges are left out where their basins were doubtful, and on a slab with covalent bonds between like atoms, where their signs can mislead. Löwdin's are on another scale, and are too positive by the electrons that their orbitals miss, as their mean shows. A slab's gap and edges are those of the whole thin slab at its k-points, surface states and underside included, so they aren't the material's own. Those points omit Γ, so they can overstate even the slab's gap, and serve only to compare states. Where a molecule has no bound empty level, its LUMO is a state of its box. The dipole is the whole cell's, and is positive where its positive end is on top.", "in_order": [{"state": "the surface before the step", "is": "a minimum", "lengths_Å": {"Si5–H89": 1.5}, "stiff_vibrations_per_cm": [2144], "bonded_neighbours_Å": {"Si5": "H89 1.50, Si18 2.35, Si17 2.35, Si14 2.35", "H89": "Si5 1.50"}, "loewdin_charges_e": {"Si5": 0.15, "H89": -0.05, "mean of all atoms": 0.04}, "gap_eV": {"r²SCAN+rVV10": 1.26, "HSE06-D3(BJ)": 1.67}, "band_edges_from_the_vacuum_eV": {"r²SCAN+rVV10": {"highest_filled": -4.99, "lowest_empty": -3.74}, "HSE06-D3(BJ)": {"highest_filled": -5.22, "lowest_empty": -3.54}}, "dipole_e_Å": 0.0}, {"state": "the arriving gas", "is": "a molecule of Si₅H₁₂", "lengths_Å": {"Si91–Si92": 2.34}, "stiff_vibrations_per_cm": [2206, 2215, 2215], "bonded_neighbours_Å": {"Si91": "Si100 2.34, Si104 2.34, Si96 2.34, Si92 2.34", "Si92": "H94 1.49, H95 1.49, H93 1.49, Si91 2.34"}, "loewdin_charges_e": {"Si91": -0.07, "Si92": 0.41, "mean of all atoms": 0.05}, "homo_lumo_gap_eV": {"r²SCAN+rVV10": 6.25, "HSE06-D3(BJ)": 6.84}}, {"state": "the path's start", "is": "a minimum", "energy_eV": -0.32, "lengths_Å": {"Si91–Si5": 5.13, "Si92–H89": 3.18, "Si91–Si92": 2.34, "Si5–H89": 1.49}}, {"state": "intermediate 1", "is": "a minimum", "energy_eV": -0.33, "lengths_Å": {"Si91–Si5": 5.14, "Si92–H89": 3.04, "Si91–Si92": 2.34, "Si5–H89": 1.49}, "stiff_vibrations_per_cm": [2152, 2199, 2209, 2216], "bonded_neighbours_Å": {"Si5": "H89 1.49, Si14 2.34, Si17 2.35, Si18 2.35", "H89": "Si5 1.49", "Si91": "Si100 2.33, Si92 2.34, Si96 2.34, Si104 2.34", "Si92": "H94 1.49, H95 1.49, H93 1.49, Si91 2.34"}, "loewdin_charges_e": {"Si5": 0.16, "H89": -0.07, "Si91": -0.06, "Si92": 0.4, "mean of all atoms": 0.04}, "gap_eV": {"r²SCAN+rVV10": 1.26, "HSE06-D3(BJ)": 1.67}, "dipole_e_Å": -0.01}, {"state": "the saddle", "is": "a saddle", "energy_eV": 2.44, "lengths_Å": {"Si91–Si5": 3.87, "Si92–H89": 1.59, "Si91–Si92": 3.26, "Si5–H89": 1.68}, "angles_deg": {"Si92–Si91–Si5": 47, "H89–Si5–Si91": 40, "Si91–Si92–H89": 59, "Si5–H89–Si92": 126}, "imaginary_wavenumber_per_cm": 103, "stiff_vibrations_per_cm": [1761, 2242, 2280, 2310], "bonded_neighbours_Å": {"Si5": "H89 1.68, Si18 2.34, Si17 2.34, Si14 2.34, Si92 2.92", "H89": "Si92 1.59, Si5 1.68", "Si91": "Si104 2.34, Si100 2.36, Si96 2.36", "Si92": "H93 1.47, H95 1.47, H94 1.48, H89 1.59, Si5 2.92"}, "loewdin_charges_e": {"Si5": 0.28, "H89": -0.06, "Si91": -0.43, "Si92": 0.69, "mean of all atoms": 0.04}, "gap_eV": {"r²SCAN+rVV10": 0.65, "HSE06-D3(BJ)": 1.03}, "dipole_e_Å": -0.58}, {"state": "intermediate 2", "is": "a minimum", "energy_eV": -0.45, "lengths_Å": {"Si91–Si5": 2.37, "Si92–H89": 1.48, "Si91–Si92": 4.88, "Si5–H89": 4.56}, "stiff_vibrations_per_cm": [2223, 2229, 2238, 2242], "bonded_neighbours_Å": {"Si5": "Si14 2.35, Si18 2.36, Si17 2.37, Si91 2.37", "H89": "Si92 1.48", "Si91": "Si96 2.35, Si100 2.36, Si104 2.36, Si5 2.37", "Si92": "H95 1.48, H93 1.48, H94 1.48, H89 1.48"}, "loewdin_charges_e": {"Si5": 0.05, "H89": -0.11, "Si91": -0.07, "Si92": 0.54, "mean of all atoms": 0.04}, "gap_eV": {"r²SCAN+rVV10": 1.25, "HSE06-D3(BJ)": 1.67}, "dipole_e_Å": -0.06}, {"state": "the path's end", "is": "a minimum", "energy_eV": -0.46, "lengths_Å": {"Si91–Si5": 2.37, "Si92–H89": 1.48, "Si91–Si92": 4.8, "Si5–H89": 4.45}, "stiff_vibrations_per_cm": [2218, 2227, 2234, 2240], "bonded_neighbours_Å": {"Si5": "Si14 2.35, Si18 2.36, Si17 2.37, Si91 2.37", "H89": "Si92 1.48", "Si91": "Si96 2.35, Si104 2.36, Si100 2.36, Si5 2.37", "Si92": "H93 1.48, H95 1.48, H94 1.48, H89 1.48"}, "loewdin_charges_e": {"Si5": 0.05, "H89": -0.11, "Si91": -0.07, "Si92": 0.54, "mean of all atoms": 0.04}, "gap_eV": {"r²SCAN+rVV10": 1.25, "HSE06-D3(BJ)": 1.67}, "dipole_e_Å": -0.06}, {"state": "the surface after the step", "is": "a minimum", "lengths_Å": {"Si91–Si5": 2.37}, "bonded_neighbours_Å": {"Si5": "Si18 2.36, Si14 2.36, Si17 2.36, Si91 2.37", "Si91": "Si104 2.35, Si96 2.35, Si100 2.35, Si5 2.37"}, "loewdin_charges_e": {"Si5": 0.05, "Si91": -0.07, "mean of all atoms": 0.04}, "gap_eV": {"r²SCAN+rVV10": 1.26, "HSE06-D3(BJ)": 1.67}, "band_edges_from_the_vacuum_eV": {"r²SCAN+rVV10": {"highest_filled": -5.11, "lowest_empty": -3.85}, "HSE06-D3(BJ)": {"highest_filled": -5.36, "lowest_empty": -3.69}}, "dipole_e_Å": -0.08}, {"state": "the leaving gas", "is": "a molecule of SiH₄", "lengths_Å": {"Si92–H89": 1.48}, "stiff_vibrations_per_cm": [2237, 2242, 2242, 2242], "bonded_neighbours_Å": {"H89": "Si92 1.48", "Si92": "H89 1.48, H93 1.48, H95 1.48, H94 1.48"}, "loewdin_charges_e": {"H89": -0.08, "Si92": 0.56, "mean of all atoms": 0.05}, "homo_lumo_gap_eV": {"r²SCAN+rVV10": 8.8, "HSE06-D3(BJ)": 9.0}}]}, "structures": {"about": "Positions in Å of the reacting groups and the atoms that hold them, with the vacuum along +z. The slab is periodic in its plane, so two bonded atoms may be printed a cell apart. The minima and saddles are r²SCAN+rVV10's.", "the path's start": "Si5 1.92 5.54 17.67; Si14 1.93 3.32 16.91; Si17 0.00 6.66 16.90; Si18 3.85 6.66 16.92; H89 1.89 5.54 19.16; Si91 3.15 6.17 22.60; Si92 1.50 7.51 21.63; H93 1.20 8.68 22.49; H94 1.98 8.01 20.32; H95 0.24 6.74 21.41; Si96 5.19 7.30 22.44; H97 6.30 6.43 22.93; H98 5.46 7.66 21.02; H99 5.17 8.54 23.25; Si100 2.63 5.77 24.85; H101 2.49 7.06 25.58; H102 1.34 5.03 24.95; H103 3.70 4.97 25.48; Si104 3.36 4.14 21.48; H105 4.17 3.19 22.28; H106 2.04 3.52 21.20; H107 4.05 4.36 20.18", "the saddle": "Si5 1.91 5.59 17.48; Si14 1.94 3.29 17.01; Si17 -0.06 6.70 16.88; Si18 3.90 6.68 16.93; H89 2.10 5.87 19.12; Si91 3.95 4.27 20.50; Si92 1.01 5.64 20.26; H93 1.65 5.92 21.55; H94 0.01 6.69 19.94; H95 0.47 4.29 20.03; Si96 4.41 6.18 21.81; H97 5.86 6.50 21.81; H98 3.73 7.39 21.25; H99 3.98 6.09 23.23; Si100 2.73 2.91 21.99; H101 3.46 2.53 23.24; H102 1.45 3.54 22.43; H103 2.35 1.64 21.32; Si104 5.96 3.28 21.16; H105 6.18 3.39 22.63; H106 6.03 1.82 20.82; H107 7.14 3.93 20.51", "the path's end": "Si5 1.93 5.51 17.78; Si14 1.93 3.32 16.90; Si17 0.02 6.64 16.96; Si18 3.83 6.64 16.94; H89 -0.77 7.22 20.87; Si91 1.98 5.36 20.14; Si92 -1.78 7.91 21.71; H93 -1.28 7.98 23.10; H94 -1.99 9.28 21.19; H95 -3.05 7.15 21.67; Si96 2.39 7.38 21.27; H97 3.86 7.63 21.32; H98 1.74 8.58 20.67; H99 1.90 7.21 22.66; Si100 0.16 4.36 21.27; H101 0.51 2.95 21.57; H102 0.00 5.07 22.57; H103 -1.14 4.37 20.57; Si104 3.63 4.06 21.20; H105 3.70 4.62 22.58; H106 3.21 2.64 21.32; H107 4.99 4.12 20.62"}, "run_times": ["relaxations with the learned potential PET-MAD and D3(BJ) (90 atoms): 19 s on 8 vCPUs (AMD EPYC).", "search for the step's paths with the learned potential PET-MAD and D3(BJ) (107 atoms): 2,013 s on 16 vCPUs (Intel Xeon).", "r²SCAN+rVV10 relaxation in our DFT code, with the learned potential PET-MAD choosing the steps, 4 runs (90 to 107 atoms): 46 to 167 s each on 16 vCPUs (AMD EPYC, Intel Xeon).", "r²SCAN+rVV10 single point in our DFT code, with a search for lower electronic states, 9 runs (90 to 107 atoms): 72 to 183 s each on 16 vCPUs (AMD EPYC, Intel Xeon).", "r²SCAN+rVV10 relaxation of a molecule in our DFT code, with the learned potential PET-MAD choosing the steps, 2 runs (5 to 17 atoms): 33 to 81 s each on 8 vCPUs (Intel Xeon).", "r²SCAN+rVV10 single point of a molecule in our DFT code, with a search for lower electronic states, 2 runs (5 to 17 atoms): 36 to 62 s each on 8 vCPUs (AMD EPYC 9755, Intel Xeon).", "r²SCAN+rVV10 search for saddles and their ends in our DFT code, with the learned potential PET-MAD choosing the steps (107 atoms): 5,686 s on 16 vCPUs (AMD EPYC).", "rev-vdW-DF2 single point of a molecule in our DFT code, with a search for lower electronic states, 2 runs (5 to 17 atoms): 14 to 40 s each on 8 vCPUs (AMD EPYC 9755, Intel Xeon).", "RPBE single point of a molecule in our DFT code, with a search for lower electronic states, 2 runs (5 to 17 atoms): 7 to 18 s each on 8 vCPUs (AMD EPYC 9755, Intel Xeon).", "HSE06-D3(BJ) single point of a molecule in our DFT code, with a search for lower electronic states, 2 runs (5 to 17 atoms): 21 to 49 s each on 8 vCPUs (AMD EPYC 9755, Intel Xeon).", "rev-vdW-DF2 single point in our DFT code, with a search for lower electronic states (90 atoms): 67 s on 16 vCPUs (AMD EPYC).", "RPBE single point in our DFT code, with a search for lower electronic states (90 atoms): 50 s on 16 vCPUs (AMD EPYC).", "HSE06-D3(BJ) single point in our DFT code, with a search for lower electronic states (90 atoms): 16 s on one H200.", "rev-vdW-DF2 single points on 5 structures in our DFT code, with a search for lower electronic states (107 atoms): 273 s on 16 vCPUs (AMD EPYC).", "RPBE single points on 5 structures in our DFT code, with a search for lower electronic states (107 atoms): 224 s on 16 vCPUs (AMD EPYC).", "HSE06-D3(BJ) single points on 5 structures in our DFT code, with a search for lower electronic states (107 atoms): 74 s on one H100.", "r²SCAN+rVV10 force constants by finite differences in our DFT code, 6 runs (90 to 107 atoms): 388 to 1,931 s each on 16 vCPUs (AMD EPYC, Intel Xeon).", "r²SCAN+rVV10 force constants by finite differences in our DFT code, 2 runs (5 to 17 atoms): 91 to 520 s each on 8 vCPUs (AMD EPYC 9755, Intel Xeon).", "single points of a molecule or a capped cluster in HSE06-D3(BJ), ωB97M-V, r²SCAN+rVV10, in a triple-zeta basis, in our DFT code, 8 runs (5 to 31 atoms): 5 to 50 s each on 8 vCPUs (AMD EPYC, AMD EPYC 9755, Intel Xeon).", "CCSD(T) of a molecule or a capped cluster in a triple-zeta basis, with MP2 in a quadruple-zeta one, in our DFT code, 3 runs (5 to 17 atoms): 5 to 114 s each on 8 vCPUs (AMD EPYC, Intel Xeon).", "CCSD(T) of a molecule or a capped cluster in a triple-zeta basis, with MP2 in a quadruple-zeta one, in our DFT code, 4 runs (31 atoms): 192 to 494 s each on 32 vCPUs (AMD EPYC 9755, Intel Xeon).", "CCSD(T) of a molecule or a capped cluster in a triple-zeta basis, with MP2 in a quadruple-zeta one, in our DFT code (26 atoms): 336 s on 16 vCPUs (AMD EPYC)."]}